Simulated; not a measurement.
{"formula": "Cd2TeSe", "space_group": "I-42d", "property": "point defect", "of": {"defect": "Se on Te's site"}, "method": {"name": "DD-RSH-CAM supercell at one k-point, with the atoms held where r²SCAN+rVV10 left them after a search in PBEsol, and corrected for its size", "program": "VASP 6.6.1, with our DFT code for the band gap and the permittivities, and pydefect 0.10.1 for the correction", "known_error": "This sort of defect wasn't checked systematically, but donors' levels deeper than 0.1 eV were 0.4 eV from measured ones on average, and anion vacancies' 0.2 eV."}, "notes": ["Charges from +2 to −2 were calculated, in a supercell of 48 atoms whose images lie 11.8 Å apart. There, at one mean-value k-point, away from Γ, VASP relaxed 14 defect structures with PBEsol, and then, with r²SCAN+rVV10, the best at each charge that the defect held. A relaxation stops, often at its first step in the second functional, once it is predicted to gain under 4 meV more in the first or 8 meV in the second, and that gain is counted. One that runs out of steps may have up to 50 meV left. The size correction (after Kumagai and Oba) uses a static permittivity of 10.3.", "An electron that might trap itself beside it wasn't sought. Only the nearest neighbours are listed, so longer bonds may be left out.", "The remaining notes are on the crystal's structure and ground state.", "Without spin–orbit coupling, a narrow gap in r²SCAN+rVV10 of a compound of Sb, Te, Hg or Tl can be too wide as well as too narrow.", "With spin–orbit coupling a gap in r²SCAN+rVV10 is usually too narrow, so it needn't be nearer the real one than the gap without."], "values": {"host_band_gap_eV": 1.88, "stable_charges": [0], "transition_levels": []}, "structure": {"cell": {"a": 6.308, "c": 12.609}, "sites": [["Cd", "8d", 0.2721, 0.25, 0.125], ["Te", "4a", 0, 0, 0], ["Se", "4b", 0, 0, 0.5]], "relaxed_in": "r²SCAN+rVV10", "starting_structure": "a calculated one from the Alexandria database"}, "ground_state": {"method": "r²SCAN+rVV10", "program": "our DFT code", "energy_above_hull_meV_per_atom": 7, "magnetic_order": "none"}, "notes_on_the_results": {"notes": ["VASP then ran DD-RSH-CAM on one of the defect's structures and on the perfect cell, with the atoms held. Those are the states that were stable in r²SCAN or might become so, and the hybrid hasn't tested any other charge. The valence-band top is the perfect cell's highest level, moved by r²SCAN's step from its k-point to the true top, and the gap of 1.9 eV is DD-RSH-CAM's by our DFT code. These values leave out spin–orbit coupling, which narrows the ground state's gap by 0.19 eV. DD-RSH-CAM's share of exact exchange falls from 100% at short range to 14% at long range, which is the inverse of the crystal's electronic permittivity, and is half way between at 0.4 Å.", "The defect is neutral at every Fermi level, with no level found in the gap. No positive state was found to be stable in the gap. No negative state was found to be stable in the gap.", "Counting from the valence-band top, the study from r²SCAN+rVV10's energies, in HSE06's gap of 1.5 eV, has no level in the gap.", "At a charge of 0, it has 4 Cd at 2.68 Å, where Te had 4 Cd at 2.81 Å."]}, "run_times": {"this_property": ["Our DFT code, r²SCAN DFPT permittivity and Born charges with their ground state (8 atoms, 5×5×5 k-mesh, 7×7×7 k-mesh for the density and further k-points of its own for the field's response): 1.8 min on 16 vCPUs (AMD EPYC).", "Our DFT code, RPA@r²SCAN dielectric matrix at one q-point with its ground state (8 atoms, 4 k-points, 1,046 empty bands, 150 eV screening cutoff): 41 s on 16 vCPUs (Intel Xeon).", "Our DFT code, DD-RSH-CAM single point (8 atoms, 75 k-points): 79 s on 16 vCPUs (Intel Xeon).", "Our DFT code, r²SCAN single point, 2 runs (8 atoms): 8 s (36 k-points) and 12 s (147 k-points) on 4 vCPUs (AMD EPYC).", "Our DFT code, r²SCAN single point with band energies, 3 runs (8 atoms): from 8 s (75 k-points, bands at 4 k-points) to 13 s (36 k-points, bands at 39 k-points) on 4 vCPUs (AMD EPYC), summing to 30 s.", "Our DFT code, HSE06 single point (8 atoms, 75 k-points): 37 s on 16 vCPUs (AMD EPYC).", "Our DFT code, r²SCAN DFPT Γ-point phonons, permittivity and Born charges with their ground state (8 atoms, 5×5×5 k-mesh, 7×7×7 k-mesh for the density and further k-points of its own for the field's response): 2.1 min on 16 vCPUs (AMD EPYC).", "pydefect, finite-size charge corrections, 13 runs: 2 to 3 s each on 4 vCPUs, summing to 31 s.", "Its runs, timed or not, include those on the perfect crystal, and the semilocal search for the defect's structures."]}}